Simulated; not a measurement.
{"series": "Binding of C₆H₈N₃O₂⁻, to give M(III) with 1 × L-histidinate, at a net charge of +2", "what_changes": "the element M", "about": "These values are gathered from the members' own records, and the series may have further members that aren't given here. A pair of members is compared in the methods that have both. The methods disagree on it if two put it in opposite orders, each by more than any stated margin, and it's otherwise too close to tell if one is within that margin. Signs are counted likewise. A percentage is null where the mean size is within the margin. Agreement between methods doesn't show that they're right.", "quantities": [{"quantity": "log₁₀ K of binding, with 12 outer waters", "methods_and_checks": ["Single points in def2-TZVPD and SMD water, with any CCSD(T) in a local approximation (DLPNO) and near its basis limit, on B3LYP-D4's structures and vibrations of the lowest forms that a learned potential proposed, at 25 °C. Any CCSD(T) has ωB97M-V's outer waters. All methods share their arrangements, which scatter by about 6 kJ/mol a solute, so small differences between members may be chance. Against 553 binding constants that were measured, or follow from measured constants, ωB97M-V's values with 12 outer waters were 2.5 powers of ten off on average (50% of their mean size), with a mean error of +1.8. The other methods' average misses were: PBE0-D3(BJ) 3.3, r²SCAN-D4 2.9, CCSD(T) 2.5 (on 131). Between like-charged cases that differ only in the ion or the ligand, the 2741 changes were off by 67% of their measured mean size, and 92% of the 1754 of a power of ten or more had the right sign. Within one oxidation state, the 2708 changes were off by 67% of their measured mean size, and 92% of the 1736 of a power of ten or more had the right sign. The check of ωB97M-V, whose marks were 2 powers of ten, 50% and 85%, was missed."], "members": [{"member": "Al", "note": "[Al(H₂O)₆]³⁺ + C₆H₈N₃O₂⁻ ⇌ [Al(C₆H₈N₃O₂)(H₂O)₃]²⁺ + 3 H₂O.", "ωB97M-V": 8.8, "PBE0-D3(BJ)": 10.5, "r²SCAN-D4": 7.6, "CCSD(T)": 9.4}, {"member": "Fe", "note": "[Fe(H₂O)₆]³⁺ + C₆H₈N₃O₂⁻ ⇌ [Fe(C₆H₉N₃O₂)(OH)(H₂O)₃]²⁺ + 2 H₂O.", "ωB97M-V": 13.0, "PBE0-D3(BJ)": 13.0, "r²SCAN-D4": 13.4}, {"member": "Ga", "note": "[Ga(H₂O)₆]³⁺ + C₆H₈N₃O₂⁻ ⇌ [Ga(C₆H₈N₃O₂)(H₂O)₃]²⁺ + 3 H₂O.", "ωB97M-V": 13.7, "PBE0-D3(BJ)": 16.3, "r²SCAN-D4": 13.0}, {"member": "Ru", "note": "[Ru(H₂O)₆]³⁺ + C₆H₈N₃O₂⁻ ⇌ [Ru(C₆H₈N₃O₂)(H₂O)₃]²⁺ + 3 H₂O. Its record lists a doubt.", "ωB97M-V": 25.9, "PBE0-D3(BJ)": 27.6, "r²SCAN-D4": 26.1}, {"member": "In", "note": "[In(H₂O)₆]³⁺ + C₆H₈N₃O₂⁻ ⇌ [In(C₆H₈N₃O₂)(H₂O)₃]²⁺ + 3 H₂O. Its record lists a doubt.", "ωB97M-V": 13.0, "PBE0-D3(BJ)": 15.0, "r²SCAN-D4": 12.2}, {"member": "Ce", "note": "[Ce(H₂O)₈]³⁺ + C₆H₈N₃O₂⁻ ⇌ [Ce(C₆H₈N₃O₂)(H₂O)₇]²⁺ + H₂O.", "ωB97M-V": 4.7, "PBE0-D3(BJ)": 4.4, "r²SCAN-D4": 4.5}], "agreement": {"margin": 0.5, "all methods": {"on_each_member's_sign": {"agree": 6, "disagree": 0}, "on_each_pair's_order": {"agree": 13, "disagree": 1, "too_close_to_tell": 1}}, "PBE0-D3(BJ) against ωB97M-V": {"on_each_member's_sign": {"agree": 6, "disagree": 0}, "on_each_pair's_order": {"agree": 14, "disagree": 0, "too_close_to_tell": 1}, "mean_difference": 1.28, "mean_absolute_difference_as_percent_of_the_mean_size": 10.5, "mean_absolute_difference_in_changes_between_members_as_percent_of_their_mean_size": 17.0}, "r²SCAN-D4 against ωB97M-V": {"on_each_member's_sign": {"agree": 6, "disagree": 0}, "on_each_pair's_order": {"agree": 13, "disagree": 0, "too_close_to_tell": 2}, "mean_difference": -0.383, "mean_absolute_difference_as_percent_of_the_mean_size": 4.4, "mean_absolute_difference_in_changes_between_members_as_percent_of_their_mean_size": 9.5}}}, {"quantity": "log₁₀ K of binding, with no outer waters", "methods_and_checks": ["Single points in def2-TZVPD and SMD water, with any CCSD(T) in a local approximation (DLPNO) and near its basis limit, on B3LYP-D4's structures and vibrations of the lowest forms that a learned potential proposed, at 25 °C. Each species' form was chosen by ωB97M-V, allowing for outer waters, and so needn't be its lowest without them, or in another method. Against 553 binding constants that were measured, or follow from measured constants, ωB97M-V's values with no outer waters were 9.3 powers of ten off on average (185% of their mean size), with a mean error of +9.3. The other methods' average misses were: PBE0-D3(BJ) 10.0, r²SCAN-D4 10.1, LC-ωPBE-D3(BJ) 10.4, CCSD(T) 9.1 (on 188). Between like-charged cases that differ only in the ion or the ligand, the 2741 changes were off by 121% of their measured mean size, and 93% of the 1754 of a power of ten or more had the right sign. Within one oxidation state, the 2708 changes were off by 120% of their measured mean size, and 93% of the 1736 of a power of ten or more had the right sign. The check of ωB97M-V, whose marks were 2 powers of ten, 50% and 85%, was missed."], "members": [{"member": "Al", "note": "[Al(H₂O)₆]³⁺ + C₆H₈N₃O₂⁻ ⇌ [Al(C₆H₈N₃O₂)(H₂O)₃]²⁺ + 3 H₂O.", "ωB97M-V": 26.2, "PBE0-D3(BJ)": 27.5, "r²SCAN-D4": 25.2, "LC-ωPBE-D3(BJ)": 29.7, "CCSD(T)": 26.9}, {"member": "Fe", "note": "[Fe(H₂O)₆]³⁺ + C₆H₈N₃O₂⁻ ⇌ [Fe(C₆H₉N₃O₂)(OH)(H₂O)₃]²⁺ + 2 H₂O.", "ωB97M-V": 30.8, "PBE0-D3(BJ)": 31.9, "r²SCAN-D4": 33.0, "LC-ωPBE-D3(BJ)": 33.4}, {"member": "Ga", "note": "[Ga(H₂O)₆]³⁺ + C₆H₈N₃O₂⁻ ⇌ [Ga(C₆H₈N₃O₂)(H₂O)₃]²⁺ + 3 H₂O.", "ωB97M-V": 30.1, "PBE0-D3(BJ)": 31.3, "r²SCAN-D4": 29.5, "LC-ωPBE-D3(BJ)": 33.4}, {"member": "Ru", "note": "[Ru(H₂O)₆]³⁺ + C₆H₈N₃O₂⁻ ⇌ [Ru(C₆H₈N₃O₂)(H₂O)₃]²⁺ + 3 H₂O. Its record lists a doubt.", "ωB97M-V": 43.3, "PBE0-D3(BJ)": 45.9, "r²SCAN-D4": 45.2, "LC-ωPBE-D3(BJ)": 46.4}, {"member": "In", "note": "[In(H₂O)₆]³⁺ + C₆H₈N₃O₂⁻ ⇌ [In(C₆H₈N₃O₂)(H₂O)₃]²⁺ + 3 H₂O. Its record lists a doubt.", "ωB97M-V": 26.3, "PBE0-D3(BJ)": 27.5, "r²SCAN-D4": 25.8, "LC-ωPBE-D3(BJ)": 29.2}, {"member": "Ce", "note": "[Ce(H₂O)₈]³⁺ + C₆H₈N₃O₂⁻ ⇌ [Ce(C₆H₈N₃O₂)(H₂O)₇]²⁺ + H₂O.", "ωB97M-V": 9.8, "PBE0-D3(BJ)": 10.5, "r²SCAN-D4": 11.1, "LC-ωPBE-D3(BJ)": 10.5}], "agreement": {"margin": 0.5, "all methods": {"on_each_member's_sign": {"agree": 6, "disagree": 0}, "on_each_pair's_order": {"agree": 13, "disagree": 0, "too_close_to_tell": 2}}, "PBE0-D3(BJ) against ωB97M-V": {"on_each_member's_sign": {"agree": 6, "disagree": 0}, "on_each_pair's_order": {"agree": 14, "disagree": 0, "too_close_to_tell": 1}, "mean_difference": 1.35, "mean_absolute_difference_as_percent_of_the_mean_size": 4.9, "mean_absolute_difference_in_changes_between_members_as_percent_of_their_mean_size": 5.5}, "r²SCAN-D4 against ωB97M-V": {"on_each_member's_sign": {"agree": 6, "disagree": 0}, "on_each_pair's_order": {"agree": 14, "disagree": 0, "too_close_to_tell": 1}, "mean_difference": 0.55, "mean_absolute_difference_as_percent_of_the_mean_size": 4.5, "mean_absolute_difference_in_changes_between_members_as_percent_of_their_mean_size": 13.7}, "LC-ωPBE-D3(BJ) against ωB97M-V": {"on_each_member's_sign": {"agree": 6, "disagree": 0}, "on_each_pair's_order": {"agree": 13, "disagree": 0, "too_close_to_tell": 2}, "mean_difference": 2.68, "mean_absolute_difference_as_percent_of_the_mean_size": 9.7, "mean_absolute_difference_in_changes_between_members_as_percent_of_their_mean_size": 8.8}}}, {"quantity": "the product's shortest bond from the centre to that ligand, in Å", "methods_and_checks": ["B3LYP-D4 in C-PCM water, with no outer waters. Each species' form was chosen by ωB97M-V, allowing for outer waters, and so needn't be its lowest without them, or in another method."], "members": [{"member": "Al", "note": "In [Al(C₆H₈N₃O₂)(H₂O)₃]²⁺.", "B3LYP-D4": 1.864}, {"member": "Fe", "note": "In [Fe(C₆H₉N₃O₂)(OH)(H₂O)₃]²⁺.", "B3LYP-D4": 2.041}, {"member": "Ga", "note": "In [Ga(C₆H₈N₃O₂)(H₂O)₃]²⁺.", "B3LYP-D4": 1.972}, {"member": "Ru", "note": "In [Ru(C₆H₈N₃O₂)(H₂O)₃]²⁺.", "B3LYP-D4": 1.986}, {"member": "In", "note": "In [In(C₆H₈N₃O₂)(H₂O)₃]²⁺.", "B3LYP-D4": 2.186}, {"member": "Ce", "note": "In [Ce(C₆H₈N₃O₂)(H₂O)₇]²⁺.", "B3LYP-D4": 2.461}]}]}